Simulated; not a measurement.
{"formula": "VFeRhIr", "space_group": "I-4m2", "property": "plasma frequency and Fermi velocity", "method": {"name": "r²SCAN", "program": "The DFT code and BoltzTraP2 26.3.1", "known_error": "In our tests on 28 metals, its plasma frequencies missed the measured ones by 13% in the median and were mostly too high, most of all in the magnets Fe and FeSn, at 1.7 and 2.6 times the measured."}, "notes": ["BoltzTraP2 interpolated the bands from 450 irreducible k-points. The sums over the Fermi surface are at 300 K, without spin–orbit coupling. The plasma frequency is Drude's, unscreened. All electrons are taken to have one mean free path λ, which isn't calculated. Correlations that make electrons heavier are left out.", "These are the figures of the magnetic order that is given, and can change much with that order.", "The remaining notes are on the crystal's structure and ground state.", "r²SCAN puts the magnetic metals Cr, Fe and Co too low in energy beside many of their compounds, so one that has been made can seem unstable, most of all where that element is among its competing phases.", "r²SCAN can give a metal moments that are too large, or that the real one lacks, and can choose the wrong order."], "values": {"plasma_frequency_eV": 4.72, "rms_fermi_velocity_1e5_m_per_s": 3.97, "resistivity_times_mean_free_path_1e-16_ohm_m2": 9.18, "lowest_plasma_frequency_eV": 4.63, "highest_plasma_frequency_eV": 4.89, "resistivity_times_mean_free_path_along_best_axis_1e-16_ohm_m2": 8.62, "resistivity_times_mean_free_path_along_worst_axis_1e-16_ohm_m2": 9.49}, "structure": {"cell": {"a": 3.886, "c": 7.083}, "sites": [["V", "2a", 0, 0, 0], ["Fe", "2b", 0, 0, 0.5], ["Rh", "2c", 0, 0.5, 0.25], ["Ir", "2d", 0, 0.5, 0.75]], "relaxed_in": "r²SCAN", "starting_structure": "a calculated one from the Alexandria database"}, "ground_state": {"method": "r²SCAN", "program": "dft", "energy_above_hull_meV_per_atom": 47, "magnetic_order": "antiferromagnetic"}, "notes_on_the_results": {"notes": ["The plasma frequency is 4.63 eV in the ab plane and 4.89 along c, with a root mean square of 4.72. On their own k-mesh, these sums have 0.72 states per eV and atom at the Fermi level.", "The resistivity times λ is 9.49 × 10⁻¹⁶ Ω m² in the ab plane and 8.62 along c, with a harmonic mean of 9.18."]}, "run_times": {"this_property": ["r²SCAN single point with band energies, 5 runs (8 atoms, 810 k-points, spin-polarised): from 18 s (bands at 75 k-points) to 38 s (bands at 320 k-points) on 16 vCPUs (AMD EPYC), summing to 2.4 min.", "BoltzTraP2, band interpolation and Boltzmann transport, 3 runs (8 atoms, 22 bands): from 9 s (192 irreducible k-points) to 11 s (450 irreducible k-points) on 4 vCPUs (AMD EPYC), summing to 30 s.", "Together these used 40 vCPU-minutes."]}}